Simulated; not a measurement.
{"reaction": "[Zr(OH)₂(H₂O)₆]²⁺ + C₂H₄O₃ ⇌ [Zr(C₂H₃O₃)(OH)(H₂O)₅]²⁺ + 2 H₂O", "what": "Exchange of hydroxide, oxide or water for C₂H₄O₃, to give Zr(IV) with 1 × glycolate, at a net charge of +2", "ligand": {"name": "glycolate", "as_a_neutral_molecule": "C₂H₄O₃", "SMILES_without_its_movable_protons,_and_with_its_donors_numbered": "[O-:1]CC([O-:2])=[O:3]"}, "about": "An equilibrium in water at 25 °C and infinite dilution, of the sort that decides what wet etches, cleans and polishes dissolve and keep in solution. A complex here has one central atom, and is given in its lowest form found, with whatever number of bound waters that has. Ions and ligands are crossed to fill series, so many of these species would really precipitate, polymerise or react further, or form too slowly to be seen, and none of that is considered.", "series": ["Exchange of hydroxide, oxide or water for C₂H₄O₃, to give M(IV) with 1 × glycolate, at a net charge of +2", "Exchange of hydroxide, oxide or water for L, with a charge of 0, to give Zr(IV) with 1 × L, at a net charge of +2", "Exchange of hydroxide, oxide or water for C₂H₄O₃, to give Zr(IV) with n × glycolate, at a net charge of +2", "Exchange of hydroxide, oxide or water for C₂H₄O₃, to give Zr(IV) with 1 × glycolate, at a net charge of q"], "method": {"solvent": "There are two models of the water, both inside a continuum. The fuller one gives each solute 12 explicit outer waters, beyond any that are bound to its centre. The other has no outer waters. The continuum has no hydrogen bonds, and hydrates small or highly charged ions too weakly, so without outer waters a reaction that neutralises charge is often too favourable by many powers of ten.", "structures": "The learned potential OrbMol-v2, with a cheap continuum and corrections from DFT, searched the number of bound waters, the donors, the protons' places, the shape and the conformation. The lowest forms were then relaxed in B3LYP-D4 by PySCF, in C-PCM water with SMD's radii, with def2-SVP on H to F, def2-TZVP on heavier atoms (less the main groups' f functions), and diffuse functions on N, chalcogens and halogens. They were ranked by their free energy in ωB97M-V, the main method, less 8 kJ/mol for each bound water, which is our estimate of its gain from outer waters. The lowest was given outer waters, as were any close second and any likely form with one or two more bound waters, which may last only among outer ones. The lowest of those was then taken, by that method and the potential's vibrations, or by DFT's own where those were in doubt. It's used in every method. The model with no outer waters uses the form from which that cluster was begun, which needn't be its own lowest. Except under its clusters, a species is described below as it is with no outer waters.", "outer_waters": "The learned potential searched about 250 arrangements of the outer waters on that form, and B3LYP-D4 relaxed the whole of the likeliest cluster in which the solute keeps its protons and ligands. Its vibrations are from one-sided differences of DFT's forces, less the potential's estimate of their anharmonic error. A solute X has the chemical potential of X(H₂O)₁₂, less that of (H₂O)₁₂ at a twelfth of the liquid's concentration. One minimum so stands for the liquid's many arrangements. Bound waters may come off as it relaxes, which leaves more than 12 outer ones, and those further ones are subtracted at water's own chemical potential. The solute's conformation isn't searched again among the waters, so it may keep an inner hydrogen bond that they would really open. A free ligand, or an ion with only water's ligands, usually has the mean of two or three independent searches. Any CCSD(T) value with outer waters is ωB97M-V's, plus what CCSD(T) changes in the reaction without them, in which each proton is for this counted as H₃O⁺ less H₂O. There is none if a species has another form among the waters.", "free_energies": "All methods share the terms for nuclear motion: a rigid rotor with B3LYP-D4's unscaled harmonic vibrations, from differences of its forces, with Grimme's free-rotor entropy for modes under about 100 cm⁻¹. Small imaginary wavenumbers, which waters' nearly free turns often give, count as real. The terms include the spin's multiplicity and the symmetry number, which for a complex and its clusters is that of its donors on the nearest ideal polyhedron, halved if it's chiral and its ligand isn't. A linear complex has the whole molecule's, if that is larger. Other forms, conformers and orbital degeneracy aren't counted. Solutes are at 1 mol/L, and water is the pure liquid.", "stand_ins": "So it searched again, with a closed-shell element standing in for the centre, for the outer waters of [Zr(OH)₂(H₂O)₆]²⁺, and for the outer waters of [Zr(C₂H₃O₃)(OH)(H₂O)₅]²⁺. DFT relaxed both results with the real element, and the second was taken if it was clearly lower or a new form.", "energies": "Final energies are single points by PySCF, in the def2-TZVPD basis with density fitting, in SMD's continuum of water at 25 °C, with SMD18's radii for Br and I and at least 2 Å for each metal. Elements past Kr have def2's scalar-relativistic core potentials, and there is no other relativity, no spin–orbit coupling and no counterpoise correction. The second continuum is C-PCM, with 1.2 times the van der Waals radii (1.32 Å for H, and at least 2.4 Å for metals) and no surface tensions. The values in a vacuum are on the same structures. There most ions with two or more negative charges don't bind their last electrons, which only the basis holds in. CCSD(T) is a composite estimate of its basis limit in a vacuum, with ωB97M-V's solvation energy added: Hartree–Fock in quadruple zeta, MP2's correlation extrapolated from triple and quadruple zeta (both by PySCF), and Psi4's DLPNO-CCSD(T) less its local MP2 in triple zeta, with its normal cut-offs, but for a tight one on pairs and looser ones on triples. The bases are jun-cc-pV(n+d)Z for H, B to F and Al to Cl, cc-pwCVnZ for the d block, and aug-cc-pwCVnZ less its highest diffuse shell for the heavier p block, with core potentials from Cu on. The d block's outer cores and the heavier p block's d shells are correlated, and other cores are frozen. On 14 small reactions of ours, the local approximation was 0.014 eV (0.6% of their mean size) from canonical CCSD(T) on average, and at most 0.04 eV (3%), and bound every complex a little too weakly. ", "water": "With outer waters, a water molecule's chemical potential is the step from (H₂O)₁₂ to (H₂O)₁₃, by the means of about 16 searches of each. Without them, it's that of one molecule in the continuum, at 55.34 mol/L.", "properties": "Charges, spins and Wiberg's bond orders are of ωB97M-V's orbitals in SMD, in intrinsic atomic orbitals that are built on the free atoms' Hartree–Fock orbitals. The frontier levels are that calculation's too, where the lowest empty one is often a diffuse state, and the dipole is about the centre of mass.", "tests": "Of 464 species that were searched again with twice the starts, 13 came out over 14 kJ/mol lower with outer waters, which is 2.5 powers of ten in a constant, and 13 as much higher. The largest fall was 25 kJ/mol. Of 925 searches of outer waters on ions that had several, 1 ended over 25 kJ/mol above their middle one, or the lower of two. Such a stray is left out, but wouldn't be noticed in a complex with a ligand, which nearly always has only one. In 189 reactions with no outer waters, ωB97M-V/def2-QZVPPD was 2.9 kJ/mol from the main method on average (4.2% of their free energies' mean size). In 189 reactions with no outer waters, ωB97M-V by Psi4 was 0.9 kJ/mol from the main method on average (1.3% of their free energies' mean size).", "runs": "The runs below include those on rival forms, whose warnings needn't apply to the forms that are used."}, "results": [{"model": "with 12 outer waters", "equation": "[Zr(OH)₂(H₂O)₆]²⁺ + C₂H₄O₃ ⇌ [Zr(C₂H₃O₃)(OH)(H₂O)₅]²⁺ + 2 H₂O", "known_error": "We found too few measured constants of this sort to check it. As a rough guide, this is the check of our binding constants. Against 553 binding constants that were measured, or follow from measured constants, ωB97M-V's values with 12 outer waters were 2.5 powers of ten off on average (50% of their mean size), with a mean error of +1.8.", "scatter": "Independent searches of one solute's outer waters scatter by about 6 kJ/mol, which here is a standard deviation of about 1.4 in the value.", "log₁₀ K of exchange": {"ωB97M-V": 7.0, "PBE0-D3(BJ)": 8.9, "r²SCAN-D4": 7.1, "CCSD(T)": 8.0}, "agreement": "The 4 methods agree in sign, and span 1.9, or 27% of ωB97M-V's value. They share the structures and the model of the water, whose errors aren't in that spread."}, {"model": "with no outer waters", "equation": "[Zr(OH)₂(H₂O)₆]²⁺ + C₂H₄O₃ ⇌ [Zr(C₂H₃O₃)(OH)(H₂O)₅]²⁺ + 2 H₂O", "known_error": "We found too few measured constants of this sort to check it. As a rough guide, this is the check of our binding constants. Against 553 binding constants that were measured, or follow from measured constants, ωB97M-V's values with no outer waters were 9.3 powers of ten off on average (185% of their mean size), with a mean error of +9.3.", "log₁₀ K of exchange": {"ωB97M-V": 5.1, "PBE0-D3(BJ)": 5.1, "r²SCAN-D4": 4.3, "LC-ωPBE-D3(BJ)": 6.0, "CCSD(T)": 6.1}, "agreement": "The 5 methods agree in sign, and span 1.8, or 35% of ωB97M-V's value. They share the structures and the model of the water, whose errors aren't in that spread.", "in_another_continuum": {"ωB97M-V in C-PCM": 3.6}}], "free_energy's_parts_kJ_per_mol": {"ωB97M-V energy in a vacuum": 41.6, "ωB97M-V SMD solvation": -61.8, "B3LYP-D4 nuclear motion, with spin and symmetry": -8.8, "total with no outer waters": -29.0, "ωB97M-V change to the model with outer waters": -10.9, "total with 12 outer waters": -40.0}, "species": [{"species": "[Zr(OH)₂(H₂O)₆]²⁺", "spin": "singlet", "coordination_number": 8, "shape": "dodecahedral", "bonds_to_the_centre": [{"donor": "OH", "B3LYP-D4_lengths_Å": [1.996, 2.001], "ωB97M-V_bond_orders": [0.89, 0.87]}, {"donor": "H₂O", "B3LYP-D4_lengths_Å": [2.3, 2.323, 2.332, 2.338, 2.381, 2.392], "ωB97M-V_bond_orders": [0.33, 0.32, 0.32, 0.32, 0.28, 0.27]}], "ωB97M-V_charges_e": {"Zr": 1.77, "H₂O, on average": 0.18, "OH, on average": -0.44}, "most_positive_proton": {"on": "O", "ωB97M-V_charge_e": 0.444, "B3LYP-D4_bond_length_Å": 0.972}, "ωB97M-V_levels_eV": {"highest filled": -11.054, "lowest empty": 0.344}, "ωB97M-V_dipole_D": 14.17, "ωB97M-V_SMD_solvation_energy_kJ_per_mol": -979.8, "CCSD_T1_diagnostic": 0.0147, "B3LYP-D4_zero_point_energy_kJ_per_mol": 458.8, "symmetry_number": 1.0, "searched": {"relaxations by the learned potential": 264, "constitutions ranked by DFT": 17, "forms that DFT began to relax": 6}, "other_forms": [{"form": "[Zr(OH)₂(H₂O)₅]²⁺", "spin": "singlet", "shape": "pentagonal bipyramidal", "donors": {"H₂O": 5, "OH": 2}, "free_energy_above_it_with_no_outer_waters_kJ_per_mol": {"ωB97M-V": -6.2, "PBE0-D3(BJ)": -12.3, "r²SCAN-D4": -5.9, "LC-ωPBE-D3(BJ)": -12.0}}, {"form": "[Zr(OH)₂(H₂O)₄]²⁺", "spin": "singlet", "shape": "octahedral", "donors": {"H₂O": 4, "OH": 2}, "free_energy_above_it_with_no_outer_waters_kJ_per_mol": {"ωB97M-V": -8.0, "PBE0-D3(BJ)": -19.2, "r²SCAN-D4": -4.3, "LC-ωPBE-D3(BJ)": -20.5}}], "forms_compared_with_outer_waters": {"about": "Each is from its own search, and as DFT left it. Their free energies are by ωB97M-V and the learned potential's vibrations, and are unsure by about 10 kJ/mol. ", "forms": [{"form": "[Zr(OH)₂(H₂O)₆]²⁺", "spin": "singlet", "shape": "dodecahedral", "donors": {"H₂O": 6, "OH": 2}, "free_energy_kJ_per_mol": 0}, {"form": "[Zr(OH)₂(H₂O)₅]²⁺", "spin": "singlet", "shape": "capped trigonal prismatic", "donors": {"H₂O": 5, "OH": 2}, "free_energy_kJ_per_mol": 5}]}, "its_clusters_with_outer_waters": [{"hydrogen_bonds_given_to_the_outer_waters": 10, "hydrogen_bonds_taken_from_them": 3, "ωB97M-V_charge_on_them_e": 0.53, "B3LYP-D4_bonds_to_the_centre_Å": {"OH": [2.053, 2.084], "H₂O": [2.242, 2.257, 2.299, 2.326, 2.329, 2.366]}, "ωB97M-V_chemical_potential_less_that_with_no_outer_waters_kJ_per_mol": -45.2}, {"hydrogen_bonds_given_to_the_outer_waters": 12, "hydrogen_bonds_taken_from_them": 3, "ωB97M-V_charge_on_them_e": 0.61, "B3LYP-D4_bonds_to_the_centre_Å": {"OH": [2.061, 2.082], "H₂O": [2.25, 2.255, 2.301, 2.322, 2.337, 2.343]}, "ωB97M-V_chemical_potential_less_that_with_no_outer_waters_kJ_per_mol": -49.7}]}, {"species": "C₂H₄O₃", "spin": "singlet", "the_ligands'_movable_protons_are_on": {"alcohol O": 1, "carboxyl O": 1}, "most_positive_proton": {"on": "O", "ωB97M-V_charge_e": 0.424, "B3LYP-D4_bond_length_Å": 0.982}, "ωB97M-V_most_negative_donor's_charge_e": -0.62, "ωB97M-V_levels_eV": {"highest filled": -10.455, "lowest empty": 0.948}, "ωB97M-V_dipole_D": 5.84, "ωB97M-V_SMD_solvation_energy_kJ_per_mol": -55.4, "CCSD_T1_diagnostic": 0.0144, "B3LYP-D4_zero_point_energy_kJ_per_mol": 174.5, "symmetry_number": 1, "searched": {"relaxations by the learned potential": 132, "constitutions ranked by DFT": 1, "forms that DFT began to relax": 4}, "its_clusters_with_outer_waters": [{"hydrogen_bonds_given_to_the_outer_waters": 2, "hydrogen_bonds_taken_from_them": 3, "ωB97M-V_charge_on_them_e": 0.04, "ωB97M-V_chemical_potential_less_that_with_no_outer_waters_kJ_per_mol": 9.9}, {"hydrogen_bonds_given_to_the_outer_waters": 2, "hydrogen_bonds_taken_from_them": 3, "ωB97M-V_charge_on_them_e": 0.03, "ωB97M-V_chemical_potential_less_that_with_no_outer_waters_kJ_per_mol": 11.9}, {"hydrogen_bonds_given_to_the_outer_waters": 2, "hydrogen_bonds_taken_from_them": 4, "ωB97M-V_charge_on_them_e": 0.0, "ωB97M-V_chemical_potential_less_that_with_no_outer_waters_kJ_per_mol": 14.1}]}, {"species": "[Zr(C₂H₃O₃)(OH)(H₂O)₅]²⁺", "spin": "singlet", "coordination_number": 8, "shape": "dodecahedral", "bonds_to_the_centre": [{"donor": "carboxyl O of C₂H₃O₃", "B3LYP-D4_lengths_Å": [2.116], "ωB97M-V_bond_orders": [0.56]}, {"donor": "alcohol OH of C₂H₃O₃", "B3LYP-D4_lengths_Å": [2.291], "ωB97M-V_bond_orders": [0.35]}, {"donor": "OH", "B3LYP-D4_lengths_Å": [1.98], "ωB97M-V_bond_orders": [0.94]}, {"donor": "H₂O", "B3LYP-D4_lengths_Å": [2.273, 2.285, 2.293, 2.299, 2.364], "ωB97M-V_bond_orders": [0.36, 0.34, 0.34, 0.35, 0.29]}], "ωB97M-V_charges_e": {"Zr": 1.79, "C₂H₃O₃": -0.41, "OH": -0.4, "H₂O, on average": 0.2}, "the_ligands'_movable_protons_are_on": {"alcohol O, bound to the centre": 1}, "most_positive_proton": {"on": "O", "ωB97M-V_charge_e": 0.448, "B3LYP-D4_bond_length_Å": 0.972}, "ωB97M-V_levels_eV": {"highest filled": -10.721, "lowest empty": 0.359}, "ωB97M-V_dipole_D": 23.5, "ωB97M-V_SMD_solvation_energy_kJ_per_mol": -1035.5, "CCSD_T1_diagnostic": 0.0154, "B3LYP-D4_zero_point_energy_kJ_per_mol": 510.7, "symmetry_number": 0.5, "searched": {"relaxations by the learned potential": 176, "constitutions ranked by DFT": 32, "forms that DFT began to relax": 9}, "other_forms": [{"form": "[Zr(C₂H₂O₃)(H₂O)₆]²⁺", "spin": "singlet", "shape": "dodecahedral", "donors": {"alcohol O of C₂H₂O₃": 1, "carboxyl O of C₂H₂O₃": 1, "H₂O": 6}, "free_energy_above_it_with_no_outer_waters_kJ_per_mol": {"ωB97M-V": -5.7, "PBE0-D3(BJ)": -8.4, "r²SCAN-D4": -9.0, "LC-ωPBE-D3(BJ)": -5.8}}, {"form": "[Zr(C₂H₃O₃)(OH)(H₂O)₄]²⁺", "spin": "singlet", "shape": "pentagonal bipyramidal", "donors": {"alcohol OH of C₂H₃O₃": 1, "carboxyl O of C₂H₃O₃": 1, "H₂O": 4, "OH": 1}, "the_ligands'_movable_protons_are_on": {"alcohol O, bound to the centre": 1}, "free_energy_above_it_with_no_outer_waters_kJ_per_mol": {"ωB97M-V": -6.8, "PBE0-D3(BJ)": -12.8, "r²SCAN-D4": -4.9, "LC-ωPBE-D3(BJ)": -13.6}}], "B3LYP-D4_harmonic_wavenumbers_cm⁻¹": "52 73 86 107 117 134 150 165 170 172 193 201 210 212 221 229 238 246 259 265 279 287 293 303 310 317 331 350 368 380 397 403 445 460 554 565 581 604 609 619 635 680 689 709 940 1011 1065 1194 1242 1327 1399 1439 1539 1577 1584 1587 1590 1697 3072 3136 3730 3733 3734 3737 3739 3760 3804 3808 3811 3814 3817 3821", "B3LYP-D4_atoms_Å": "Zr 0.000 0.000 0.000; O -1.167 1.968 -0.108; C -0.734 3.101 0.648; C 0.305 2.606 1.638; O 0.651 1.362 1.482; O 0.768 3.350 2.496; H -0.273 3.853 -0.010; H -1.582 3.553 1.184; O 0.925 0.718 -1.597; O -0.076 -2.203 -0.551; O 2.215 -0.590 0.173; O 0.417 -1.293 1.934; O -1.976 -0.297 1.109; O -1.632 -0.200 -1.598; H -1.592 2.219 -0.945; H 0.481 1.273 -2.255; H 0.663 -2.788 -0.308; H -0.348 -2.453 -1.450; H 2.434 -1.351 0.737; H 2.701 -0.694 -0.662; H 0.386 -0.781 2.760; H -0.118 -2.089 2.089; H -2.238 -1.180 1.418; H -2.782 0.147 0.798; H -2.390 -0.791 -1.452; H -1.343 -0.336 -2.516", "forms_compared_with_outer_waters": {"about": "Each is from its own search, and as DFT left it. Their free energies are by ωB97M-V and the learned potential's vibrations, and are unsure by about 10 kJ/mol. ", "forms": [{"form": "[Zr(C₂H₃O₃)(OH)(H₂O)₅]²⁺", "spin": "singlet", "shape": "dodecahedral", "donors": {"alcohol OH of C₂H₃O₃": 1, "carboxyl O of C₂H₃O₃": 1, "OH": 1, "H₂O": 5}, "the_ligands'_movable_protons_are_on": {"alcohol O, bound to the centre": 1}, "free_energy_kJ_per_mol": 0}, {"form": "[Zr(C₂H₂O₃)(H₂O)₆]²⁺", "spin": "singlet", "shape": "square antiprismatic", "donors": {"alcohol O of C₂H₂O₃": 1, "carboxyl O of C₂H₂O₃": 1, "H₂O": 6}, "free_energy_kJ_per_mol": 4}]}, "its_clusters_with_outer_waters": [{"hydrogen_bonds_given_to_the_outer_waters": 11, "hydrogen_bonds_taken_from_them": 3, "ωB97M-V_charge_on_them_e": 0.69, "B3LYP-D4_bonds_to_the_centre_Å": {"carboxyl O of C₂H₃O₃": [2.169], "alcohol OH of C₂H₃O₃": [2.343], "OH": [2.037], "H₂O": [2.212, 2.217, 2.267, 2.315, 2.334]}, "ωB97M-V_chemical_potential_less_that_with_no_outer_waters_kJ_per_mol": -64.5}], "the_first_cluster's_B3LYP-D4_atoms_Å": "Zr 0.000 0.000 0.000; O -1.240 1.890 -0.618; C -0.903 3.155 -0.067; C 0.155 2.966 1.004; O 0.594 1.752 1.133; O 0.547 3.915 1.682; H -0.501 3.824 -0.844; H -1.788 3.631 0.383; O 0.959 0.561 -1.707; O 0.186 -2.249 -0.223; O 2.295 -0.313 0.282; O 0.497 -0.924 2.064; O -1.897 -0.032 1.146; O -1.532 -0.613 -1.473; H -1.345 1.959 -1.607; H 0.484 1.138 -2.329; H 0.986 -2.637 0.208; H 0.149 -2.654 -1.154; H 2.579 -1.225 0.533; H 2.735 -0.103 -0.557; H 0.994 -0.345 2.698; H -0.242 -1.347 2.559; H -2.063 -0.694 1.861; H -2.774 0.282 0.775; H -2.224 -1.313 -1.298; H -1.350 -0.608 -2.445; O -2.349 -3.115 -3.643; H -2.850 -2.990 -2.800; H -2.827 -3.787 -4.152; O -1.845 -2.009 2.952; H -2.285 -2.170 3.799; H -1.991 -2.799 2.378; O -3.338 -2.529 -1.169; H -3.003 -3.070 -0.418; H -4.225 -2.188 -0.915; O 1.483 -1.205 -3.677; H 2.314 -1.045 -4.147; H 1.447 -0.561 -2.920; O -4.216 0.844 0.245; H -4.795 0.105 -0.055; H -4.057 1.380 -0.547; O -1.199 -0.651 -4.177; H -1.672 -1.512 -4.205; H -0.243 -0.874 -4.223; O -5.753 -1.344 -0.518; H -6.369 -1.217 -1.258; H -6.293 -1.721 0.197; O 0.216 -3.374 -2.572; H 0.741 -2.707 -3.072; H -0.673 -3.366 -2.994; O 2.589 -2.971 0.865; H 2.661 -3.249 1.792; H 3.188 -3.553 0.370; O -1.140 1.981 -3.260; H -1.442 2.711 -3.821; H -1.350 1.149 -3.735; O -1.936 -3.736 0.866; H -1.128 -3.303 0.509; H -1.743 -4.686 0.883; O 1.792 0.956 3.490; H 2.758 0.882 3.454; H 1.543 1.478 2.695"}], "run_times": ["a search by a learned potential (OrbMol-v2, with a cheap continuum), with single points by B3LYP-D4 in C-PCM water in PySCF, 3 runs (3 to 26 atoms): 18 to 331 s each on 8 vCPUs (AMD EPYC).", "relaxation of the likeliest forms by B3LYP-D4 in C-PCM water, in PySCF, 2 runs (20 to 26 atoms): 245 to 623 s each on 8 vCPUs (AMD EPYC, Intel Xeon).", "a search by a learned potential (OrbMol-v2, with a cheap continuum), with single points and forces by B3LYP-D4 in C-PCM water in PySCF, 2 runs (26 to 32 atoms): 395 to 1,200 s each on 8 vCPUs (AMD EPYC).", "relaxation of the likeliest forms by B3LYP-D4 in C-PCM water, in PySCF, 2 runs (3 to 9 atoms): 17 to 101 s each on 4 vCPUs (AMD EPYC).", "vibrations by B3LYP-D4 in C-PCM water, in PySCF, 2 runs (3 to 9 atoms): 5 to 74 s each on 4 vCPUs (AMD EPYC).", "def2-TZVPD single points in PySCF, in four functionals in SMD water, and in ωB97M-V also in C-PCM and a vacuum, 13 runs (3 to 26 atoms): 11 to 1,085 s each on 4 vCPUs (AMD EPYC, Intel Xeon).", "vibrations by B3LYP-D4 in C-PCM water, in PySCF, 7 runs (17 to 26 atoms): 236 to 1,051 s each on 16 vCPUs (AMD EPYC, Intel Xeon).", "a search of outer waters by a learned potential (OrbMol-v2, with a cheap continuum), 9 runs (45 to 62 atoms): 570 to 1,640 s each on 32 vCPUs (AMD EPYC, Intel Xeon).", "relaxation with outer waters by B3LYP-D4 in C-PCM water, in PySCF, 11 runs (45 to 59 atoms): 409 to 1,920 s each on 16 vCPUs (AMD EPYC, Intel Xeon).", "a search of outer waters by a learned potential (OrbMol-v2, with a cheap continuum), with a closed-shell stand-in for the centre, 6 runs (56 to 62 atoms): 1,024 to 2,229 s each on 32 vCPUs (AMD EPYC, Intel Xeon).", "def2-TZVPD single points in PySCF, in three functionals in SMD water, 4 runs (59 to 62 atoms): 894 to 1,564 s each on 32 vCPUs (AMD EPYC, Intel Xeon).", "def2-TZVPD single points in PySCF, in three functionals in SMD water, 5 runs (45 to 56 atoms): 509 to 1,164 s each on 16 vCPUs (AMD EPYC, Intel Xeon).", "vibrations with outer waters by B3LYP-D4 in C-PCM water, in PySCF, 12 runs (45 to 62 atoms): 1,393 to 5,234 s each on 32 vCPUs (AMD EPYC, Intel Xeon).", "relaxation of the likeliest forms by B3LYP-D4 in C-PCM water, in PySCF (32 atoms): 1,022 s on 16 vCPUs (AMD EPYC).", "def2-TZVPD single points in PySCF, in four functionals in SMD water, and in ωB97M-V also in C-PCM and a vacuum (29 atoms): 622 s on 8 vCPUs (AMD EPYC).", "relaxation with outer waters by B3LYP-D4 in C-PCM water, in PySCF, 4 runs (62 atoms): 758 to 1,640 s each on 32 vCPUs (AMD EPYC)."]}